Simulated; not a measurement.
{"reaction": "SbMe2Cl → SbMe2 + Cl", "what": "Loss of Cl from chlorodimethylantimony as a radical, in the gas", "ligands": {"Me": "methyl"}, "about": "Each species is calculated as one uncharged molecule in vacuum, in its lowest form found, whatever its form in a real solid, liquid or vapour. Molecules are chosen to fill series, and some have never been made.", "series": ["Loss of Cl from MMe2Cl as a radical, in the gas", "Loss of X from SbMe2X as a radical, in the gas", "Loss of Cl from SbClZ2 as a radical, in the gas"], "method": {"program": "The DFT code, in Gaussian basis sets, with all electrons and scalar relativity (X2C).", "structures": "Shapes, conformers and spins were searched with the learned potential OrbMol-v2. The lowest few of each spin were then relaxed in PBE0-D3(BJ), which also gave the harmonic vibrations. That used x2c-TZVPPall on C and H, and the energies' basis on other atoms.", "energies": "Single points on those structures, each with a search for lower electronic states, in x2c-TZVPPall (quadruple zeta from K on) with added diffuse functions, and with no counterpoise correction. Open shells are unrestricted, and so is a singlet where that lowers it. Each species has the spin that is lowest in ωB97M-V, which is the main method. ωB97M(2) is a double hybrid.", "CCSD(T)": "On restricted Hartree–Fock orbitals, in x2c-TZVPPall, plus MP2's change on going to x2c-QZVPPall with added diffuse functions. Hf to Hg instead have cc-pwCVTZ-PP and cc-pwCVQZ-PP, with core potentials. The valence is correlated, with any shells just under it, and the rest is frozen. It isn't extrapolated to a complete basis.", "thermal_terms": "An ideal gas at 1 bar, of rigid rotors with PBE0-D3(BJ)'s unscaled harmonic vibrations. The entropy of modes under about 100 cm⁻¹ is damped by Grimme's formula. Only one conformer counts, so entropies and free energies of floppy molecules are rough. All the methods share these terms, and the spin–orbit shift.", "charges_and_bond_orders": "Intrinsic charges and spin populations come from the DFT code's own form of intrinsic atomic orbitals, and bond orders are Wiberg–Mayer indices in similar orbitals.", "spin_orbit_coupling": "Its shift is that of self-consistent two-component PBE0, in a triple-zeta basis with spin–orbit core potentials on heavy atoms. A light degenerate radical has its first-order lowering instead, and a free F, Cl or Br atom has its hydride's shift plus that lowering (an atom's from the DFT code's built-in PBE atom)."}, "check_against_measurements": "On 36 measured main-group bond enthalpies (nearly all to H, halogens or alkyls, and none of them to Ga or In), ωB97M-V is off by a mean of 10 kJ/mol (3.1%), and passes the marks that were set beforehand. Its changes between like molecules are 18% off, and 40 of the 40 clear ones have the right sign. The other methods' mean errors are PBE0-D3(BJ) 4.7% on 39, r²SCAN-D4 5.4% on 39, ωB97M(2) 3.3%, CCSD(T) 3.3% on 38. Cases that the two ωB97M functionals were probably fitted to don't count for those.", "check_of_the_search": "Of 139 random reactions that were searched again, with 2.5 times the effort and other random starts, 0 of 263 species and 2 of 32 saddles came out over 4 kJ/mol lower. The largest fall in a barrier was 41 kJ/mol (13%). The reaction enthalpies moved by a mean of 0.1 kJ/mol (0.04%). That leaves out 1 whose repeat hadn't ended.", "products_less_reactants": {"enthalpy_at_298_K_kJ_per_mol": {"ωB97M-V": 348.1, "PBE0-D3(BJ)": 347.1, "r²SCAN-D4": 347.3, "ωB97M(2)": 347.8, "CCSD(T)": 339.2}, "agreement": "The 5 values agree on its sign. They span 9 kJ/mol, or 3% of ωB97M-V's.", "its_parts_kJ_per_mol": {"ωB97M-V electronic energy": 355.4, "spin–orbit shift": -4.4, "PBE0-D3(BJ) zero-point energy": -5.2, "heating to 298 K": 2.2}, "PBE0-D3(BJ)_entropy_at_298_K_J_per_mol_K": 128, "ωB97M-V_Gibbs_energy_at_1_bar_kJ_per_mol": {"298 K": 310, "500 K": 284, "700 K": 258}, "D3(BJ)_dispersion's_part_of_PBE0's_value_kJ_per_mol": 7.0}, "the_broken_bond_in_PBE0-D3(BJ)": {"ligand": "Cl", "distances_Å": {"Sb–Cl": 2.37}, "bond_order": 0.81, "relaxed_force_constant_N_per_m": 199, "ligand's_intrinsic_charge_e": -0.42, "ligand's_Bader_charge_e": -0.59, "electronic_energy_to_part_the_unrelaxed_fragments_kJ_per_mol": 355, "their_relaxation_afterwards_kJ_per_mol": {"the rest": -1, "the ligand": 0}}, "ceilings_on_the_rate": {"method": "A rough ceiling, as no path was searched: the equilibrium constant, times the rate at which the two products would rejoin if every collision of hard spheres 5 Å across did so, and at most kT/h. A barrier to rejoining, a change of spin or the need to line up makes the real rate lower, perhaps by powers of ten. It's the forward rate alone, in the high-pressure limit, so a small molecule at a reactor's pressure can be far slower, and a surface far faster. The rates aren't checked against measurements, and an error of 10 kJ/mol changes one 8-fold at 300 °C. The methods share their entropies, whose error can be tenfold too, and isn't in the spread.", "200 °C": {"log10_of_the_rate_per_s": {"ωB97M-V": -21.9, "PBE0-D3(BJ)": -21.8, "r²SCAN-D4": -21.8, "ωB97M(2)": -21.8, "CCSD(T)": -20.9}, "spread_across_methods_in_powers_of_ten": 1.0, "in_ωB97M-V": {"set_by": "the products' parting", "ΔH_kJ_per_mol": 348, "log10_of_the_prefactor_of_exp(−ΔH/RT)_per_s": 16.5}}, "300 °C": {"log10_of_the_rate_per_s": {"ωB97M-V": -15.2, "PBE0-D3(BJ)": -15.1, "r²SCAN-D4": -15.1, "ωB97M(2)": -15.2, "CCSD(T)": -14.4}, "spread_across_methods_in_powers_of_ten": 0.8, "in_ωB97M-V": {"set_by": "the products' parting", "ΔH_kJ_per_mol": 348, "log10_of_the_prefactor_of_exp(−ΔH/RT)_per_s": 16.5}}, "400 °C": {"log10_of_the_rate_per_s": {"ωB97M-V": -10.5, "PBE0-D3(BJ)": -10.5, "r²SCAN-D4": -10.5, "ωB97M(2)": -10.5, "CCSD(T)": -9.8}, "spread_across_methods_in_powers_of_ten": 0.7, "in_ωB97M-V": {"set_by": "the products' parting", "ΔH_kJ_per_mol": 348, "log10_of_the_prefactor_of_exp(−ΔH/RT)_per_s": 16.5}}}, "species": [{"species": "SbMe2Cl", "name": "chlorodimethylantimony", "formula": "C2H6ClSb", "spin": "singlet", "starts_relaxed": {"by the learned potential": 16, "by DFT, until clearly higher": 1}, "in_PBE0-D3(BJ)": {"bonds_to_the_centre": [{"ligand": "Me", "count": 2, "distances_Å": {"Sb–C": 2.145}, "bond_order": 0.95, "relaxed_force_constant_N_per_m": 213, "ligand's_intrinsic_charge_e": -0.23}, {"ligand": "Cl", "count": 1, "distances_Å": {"Sb–Cl": 2.37}, "bond_order": 0.81, "relaxed_force_constant_N_per_m": 199, "ligand's_intrinsic_charge_e": -0.42}], "angles_degrees": {"C–Sb–C": [94], "C–Sb–Cl": [95]}, "centre's_charge_e": {"intrinsic": 0.88, "Bader": 1.26}, "dipole_moment_D": 2.91, "highest_filled_level_eV": -7.04, "orbital_gap_eV": 5.84, "zero_point_energy_kJ_per_mol": 192.9, "entropy_at_298_K_J_per_mol_K": 359, "strongest_harmonic_infrared_bands_[cm⁻¹,km/mol]": [[351, 48], [530, 35], [767, 14], [839, 19], [1458, 13]], "atoms_Å": "Sb 0.000 0.000 0.000; C -1.823 0.397 1.059; H -1.644 0.290 2.128; H -2.595 -0.301 0.742; H -2.145 1.415 0.837; C 1.192 1.264 1.260; H 0.977 1.035 2.303; H 0.948 2.308 1.053; H 2.247 1.096 1.054; Cl 0.490 -1.988 1.194"}}, {"species": "SbMe2", "name": "dimethylantimony", "formula": "C2H6Sb", "spin": "doublet", "⟨S²⟩_in_ωB97M-V": 0.754, "starts_relaxed": {"by the learned potential": 16, "by DFT, until clearly higher": 1}, "in_PBE0-D3(BJ)": {"bonds_to_the_centre": [{"ligand": "Me", "count": 2, "distances_Å": {"Sb–C": 2.16}, "bond_order": 0.97, "relaxed_force_constant_N_per_m": 205, "ligand's_intrinsic_charge_e": -0.23}], "angles_degrees": {"C–Sb–C": [93]}, "centre's_charge_e": {"intrinsic": 0.46, "Bader": 0.7}, "centre's_intrinsic_spin_population": 1.01, "dipole_moment_D": 0.82, "highest_filled_level_eV": -5.53, "orbital_gap_eV": 3.17, "zero_point_energy_kJ_per_mol": 187.7, "entropy_at_298_K_J_per_mol_K": 322, "strongest_harmonic_infrared_bands_[cm⁻¹,km/mol]": [[522, 40], [838, 24], [1455, 16], [3054, 23], [3163, 12]], "atoms_Å": "Sb 0.000 0.000 0.000; C 1.793 -0.312 -1.163; H 2.605 0.291 -0.754; H 2.077 -1.364 -1.120; H 1.621 -0.027 -2.200; C 0.912 -0.697 1.830; H 0.193 -0.646 2.646; H 1.244 -1.728 1.705; H 1.774 -0.073 2.070"}}, {"species": "Cl", "name": "chlorine atom", "formula": "Cl", "smiles": "[Cl]", "spin": "doublet", "⟨S²⟩_in_ωB97M-V": 0.752}], "run_times": ["search over shapes, conformers and spins, with the learned potential OrbMol-v2, 2 runs (9 to 10 atoms): 25 to 41 s each on 4 vCPUs (AMD EPYC).", "PBE0-D3(BJ) relaxations and vibrations, in the DFT code, 3 runs (1 to 10 atoms): 5 to 90 s each on 4 vCPUs (AMD EPYC, Intel Xeon).", "single points in four functionals, with PBE0's charges and bond orders, in the DFT code, 3 runs (1 to 10 atoms): 7 to 71 s each on 4 vCPUs (AMD EPYC, Intel Xeon).", "PBE0 single points without and with spin–orbit coupling, in the DFT code, 3 runs (2 to 10 atoms): 3 to 20 s each on 4 vCPUs (AMD EPYC).", "CCSD(T) in a triple-zeta basis, and MP2 in a quadruple-zeta one, in the DFT code (10 atoms): 24 s on 16 vCPUs (AMD EPYC).", "CCSD(T) in a triple-zeta basis, and MP2 in a quadruple-zeta one, in the DFT code (9 atoms): 71 s on 8 vCPUs (Intel Xeon).", "CCSD(T) in a triple-zeta basis, and MP2 in a quadruple-zeta one, in the DFT code (1 atoms): 4 s on 4 vCPUs (AMD EPYC).", "PBE0-D3(BJ) single points of the two unrelaxed fragments, in the DFT code (9 atoms): 5 s on 4 vCPUs (AMD EPYC)."]}